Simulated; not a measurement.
{"formula": "BaYCuSe3", "space_group": "Cmcm", "property": "point defect", "of": {"defect": "La on Ba's site"}, "method": {"name": "r²SCAN+rVV10 supercell at one k-point, searched from several starting structures in PBEsol, corrected for its size, and set against HSE06's band edges", "program": "VASP 6.6.1, with our DFT code for the band edges and the permittivity, and pydefect 0.10.1 for the correction"}, "notes": ["Charges from +1 to −1 were calculated, in a supercell of 60 atoms whose images lie 10.6 Å apart. There, at one mean-value k-point, away from Γ, VASP relaxed ten defect structures with PBEsol, and then, with r²SCAN+rVV10, the best at each charge that the defect held. A relaxation stops, often at its first step in the second functional, once it is predicted to gain under 4 meV more in the first or 8 meV in the second, and that gain is counted. One that runs out of steps may have up to 50 meV left. The size correction (after Kumagai and Oba) uses a static permittivity of 12.4 to 15.9 by axis.", "Only the nearest neighbours are listed, so longer bonds may be left out.", "The remaining notes are on the crystal's structure and ground state.", "r²SCAN+rVV10 puts Cu's and Ag's filled d levels too high, so such a compound's gap is typically 0.6 to 1.1 eV too narrow, and can close."], "caution": "Some of these results are doubtful; see the notes after them.", "structure": {"cell": {"a": 4.148, "b": 13.908, "c": 10.591}, "sites": [["Ba", "4c", 0, 0.2538, 0.25], ["Y", "4a", 0, 0, 0], ["Cu", "4c", 0, 0.533, 0.25], ["Se", "4c", 0, 0.9321, 0.25], ["Se", "8f", 0, 0.3648, 0.5616]], "relaxed_in": "r²SCAN+rVV10", "starting_structure": "a calculated one from the Materials Project"}, "values": {"host_band_gap_eV": 1.78, "stable_charges": [1, 0], "further_charges_may_be_stable": true, "transition_levels": [{"charges": "+1/0", "above_valence_band_eV": 1.74, "below_conduction_band_eV": 0.04, "kind": "shallow donor"}], "formation_energy_with_fermi_level_at_valence_band_top_eV": {"+1": -0.71, "0": 1.03}, "formation_energy_with_fermi_level_in_mid_gap_eV": 0.18, "growth_for_these_energies": {"favours_the_defect": "most", "chemical_potentials_from_elements_at_0_K_eV": {"La": -5.08, "Ba": -4.79}, "in_equilibrium_with": ["elemental Cu", "solid LaY₃Se₆ (structure by analogy)", "solid La₃YSe₆ (structure by analogy)"]}}, "ground_state": {"method": "r²SCAN+rVV10", "program": "our DFT code", "energy_above_hull_meV_per_atom": 0, "magnetic_order": "none"}, "notes_on_the_results": {"notes": ["Aligned by the mean electrostatic potential, HSE06's valence-band top lies 0.50 eV below r²SCAN+rVV10's, and its conduction-band bottom 0.09 eV above r²SCAN+rVV10's, whose gap is 1.19 eV with the supercell's settings. Unless it is said below, a deep level stays put while those edges move, so its depth changes by that edge's shift.", "The level (+1/0) is shallow: no deeper state of its electron was found by a search that began in PBEsol, and a hydrogen-like model with a calculated band mass of 0.57 free-electron masses binds it by roughly 0.038 eV.", "At a charge of +1, it has 8 Se at 3.14 to 3.64 Å and 3 Cu at 3.59 to 3.89 Å, where Ba had 8 Se at 3.23 to 3.64 Å and 3 Cu at 3.71 to 3.88 Å.", "Where La has a partly filled d or f shell, its levels are less sure, since r²SCAN misplaces such a shell. At a charge of −1 the extra electrons spread widely from each of the search's usual starting structures that settled in PBEsol, whose conduction band lies too low. So four distorted starting structures were relaxed again at a k-point where that band lies 0.48 eV higher. None gave a settled structure with those electrons localised in the gap. A DX centre isn't ruled out.", "With the Fermi level less than 0.71 eV above the valence-band top its energy is below zero, so it would form until it had pushed the Fermi level back."], "on_the_method": {"known_error": "Twenty donors' levels were 0.15 eV from measured ones on average, but the seven deeper than 0.1 eV were 0.4 off and the worst 1.4; formation energies were 0.5 eV off for Schottky and Frenkel pairs, nearly all in halides, and a like calculation of neutral oxygen vacancies was 0.8 eV off."}}, "run_times": {"this_property": ["Our DFT code, r²SCAN single point, 2 runs (12 atoms): 16 s (144 k-points) and 19 s (48 k-points) on 4 vCPUs (AMD EPYC).", "Our DFT code, r²SCAN single point with band energies, 2 runs (12 atoms, 48 k-points): 17 s (bands at 8 k-points) and 29 s (bands at 52 k-points) on 4 vCPUs (AMD EPYC).", "Our DFT code, HSE06 single point with band energies (12 atoms, 81 k-points, bands at 2 k-points): 4.0 min on 16 vCPUs (AMD EPYC).", "Our DFT code, r²SCAN single point with band energies (12 atoms, 96 k-points, bands at 4 k-points): 18 s on 4 vCPUs (AMD EPYC).", "Our DFT code, r²SCAN DFPT Γ-point phonons, permittivity and Born charges with their ground state (12 atoms, 96 k-points, further k-points of its own for the field's response): 79 s on 16 vCPUs (AMD EPYC).", "pydefect, finite-size charge corrections, 9 runs: 3 s each on 4 vCPUs (AMD EPYC), summing to 27 s.", "Its runs, timed or not, include those on the perfect crystal, and any on an element, but not those behind its hull of competing phases."]}}